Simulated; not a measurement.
{"formula": "Mg2NbRh2", "space_group": "Cmmm", "property": "optical response and colour of a metal", "method": {"name": "r²SCAN", "program": "dft", "known_error": "In our tests on 21 metals, its reflectance near 633 nm missed the measured one by 4 percentage points in the median, but by 19 to 28 in copper, TiN and AuAl₂, and in an earlier test by 38 in VN."}, "notes": ["The spectrum is that of independent particles, without local fields or spin–orbit coupling. The free electrons' damping isn't calculated, but taken as 0.1 eV. The transitions between bands are smeared by 0.1 eV, and their lifetimes, which would smooth peaks and dips, are left out.", "A reflectance is a flat surface's at normal incidence, and the colour is that of its mirror reflection in daylight. They and ε are means over polarisations. The film is free-standing and has that mean ε, and the sunlight is AM1.5G. The sphere is far smaller than the wavelength, and a value for a range is a mean over photon energy.", "The lowest plasmon is taken as the first energy at which ε₁ rises through zero with an ε₂ under 2, or under 5 if that zero is sharp. The strongest peak of energy loss can lie far higher. Over 8 eV ε₁ often grazes zero, so the plasmon can be many eV wide, and another zero could have counted. Its energy hasn't been tested against measurement."], "structure": {"cell": {"a": 3.031, "b": 19.268, "c": 3.001}, "sites": [["Mg", "4i", 0, 0.1745, 0], ["Nb", "2a", 0, 0, 0], ["Rh", "4j", 0, 0.4129, 0.5]], "relaxed_in": "r²SCAN", "starting_structure": "a calculated one from the Alexandria database"}, "values": {"unscreened_plasma_energy_of_free_electrons_eV": 4.69, "least_unscreened_plasma_energy_over_polarisations_eV": 4.23, "polarisation_of_plasmon_and_onset": "along b", "lowest_plasmon_eV": 9.79, "interband_onset_eV": null, "reflectance_percent": {"450 nm": 59, "550 nm": 57, "633 nm": 63, "650 nm": 63}, "permittivity_at_633_nm": {"ε1": -6.5, "ε2": 26}, "interband_ε2": {"0.5 eV": 34, "0.75 eV": 33, "1 eV": 35, "1.25 eV": 35, "1.5 eV": 32, "2 eV": 24, "3 eV": 13, "5 eV": 8.9}, "plasmonic_quality_−ε1/ε2_at_633_nm": 0.25, "colour_CIELAB": {"L*": 81, "a*": 4, "b*": 0, "C*": 4}, "sunlight_absorbed_by_an_opaque_piece_percent": 38, "daylight_through_a_10_nm_film_percent": 21, "width_of_hyperbolic_range_eV": 0.0, "absorption_of_a_small_sphere_in_water_um2_per_um3": {"400 to 700 nm": 15, "700 to 1350 nm": 3.7}, "mean_interband_ε2_from_800_to_2500_nm": 34}, "ground_state": {"method": "r²SCAN", "program": "dft", "energy_above_hull_meV_per_atom": 95, "magnetic_order": "none"}, "notes_on_the_results": {"notes": ["The free electrons' plasma energy is 4.69 eV (4.2 along a, 5.3 along b and 4.5 along c). The plasmon is given for light polarised along b, where the crystal conducts best. That polarisation's ε₁ first rises through zero at 3.54 eV, but with an ε₂ of 9.8 that is too damped to count as a plasmon. The lowest zero that is sharp, or has little loss, is the plasmon at 9.79 eV.", "For light polarised along b, the ε₂ of the transitions between bands is already over 1 at 0.3 eV, the lowest energy that is looked at, so no onset is given. A clear window, in which it stays under 1 just above the plasmon, is looked for only where the plasmon lies under 5 eV.", "At 633 nm, depending on the polarisation, it reflects 64% along a, 60% along b and 65% along c, a contrast of 4 points by the unrounded values.", "Between 0.5 and 5 eV, a small sphere of it in water absorbs with its most prominent peak at 4.32 eV, where its cross-section for each volume is 46 μm² per μm³ and ε is −2.7 + 8.4i for the polarisation that absorbs most. By 5 eV that cross-section has risen further, to 58. The sphere's plasmon needs ε₁ near −3.5 and a small ε₂.", "From 0.73 eV to 1.82 eV, ε₁ is negative for one polarisation and positive for another, and that is the widest of several such stretches. But to count as hyperbolic it has to be larger in size than ε₂ in both, and no such range is 0.05 eV wide. Within that stretch it comes nearest at 1.25 eV, where ε is 14 + 33i along a, −18 + 41i along b and 11 + 34i along c."]}, "run_times": {"this_property": ["r²SCAN single point with independent-particle optics (5 atoms, 630 k-points, 315-point k-mesh for the optics, 77 bands, k·p interpolation between the k-points): 77 s on 4 vCPUs (Intel Xeon)."]}}